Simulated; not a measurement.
{"formula": "CoGa2IrO8", "space_group": "Cmmm", "property": "plasma frequency and Fermi velocity", "method": {"name": "r²SCAN+U (U = 2.3 eV on Co)", "program": "The DFT code and BoltzTraP2 26.3.1", "known_error": "In our tests on 28 metals, its plasma frequencies missed the measured ones by 13% in the median and were mostly too high, most of all in the magnets Fe and FeSn, at 1.7 and 2.6 times the measured."}, "notes": ["BoltzTraP2 interpolated the bands from 396 irreducible k-points. The sums over the Fermi surface are at 300 K, without spin–orbit coupling. The plasma frequency is Drude's, unscreened. All electrons are taken to have one mean free path λ, which isn't calculated. Correlations that make electrons heavier are left out.", "These figures depend on the U, and this method can leave a real Mott insulator metallic.", "These are the figures of the magnetic order that is given, and can change much with that order.", "The remaining notes are on the crystal's structure and ground state.", "r²SCAN+U can choose the wrong magnetic order, or give one to a crystal that really has none."], "caution": "The crystal's structure or ground state is in some doubt; see the notes after the results.", "structure": {"cell": {"a": 6.202, "b": 6.411, "c": 5.959}, "sites": [["Co", "2a", 0, 0, 0], ["Ga", "4l", 0, 0.5, 0.2404], ["Ir", "2d", 0, 0, 0.5], ["O", "4g", 0.2941, 0, 0], ["O", "4h", 0.303, 0, 0.5], ["O", "8n", 0, 0.1878, 0.2456]], "relaxed_in": "r²SCAN+U (U = 2.3 eV on Co)", "starting_structure": "a calculated one from the Alexandria database"}, "values": {"plasma_frequency_eV": 1.16, "rms_fermi_velocity_1e5_m_per_s": 1.4, "resistivity_times_mean_free_path_1e-16_ohm_m2": 54.6, "lowest_plasma_frequency_eV": 0.81, "highest_plasma_frequency_eV": 1.45, "resistivity_times_mean_free_path_along_best_axis_1e-16_ohm_m2": 39.2, "resistivity_times_mean_free_path_along_worst_axis_1e-16_ohm_m2": 85.3}, "ground_state": {"method": "r²SCAN+U", "program": "dft", "energy_above_hull_meV_per_atom": 84, "magnetic_order": "antiferromagnetic"}, "notes_on_the_results": {"notes": ["The plasma frequency is 1.45 eV along c, 1.12 along a and 0.81 along b, with a root mean square of 1.16. On their own k-mesh, these sums have 0.26 states per eV and atom at the Fermi level.", "The resistivity times λ is 39.2 × 10⁻¹⁶ Ω m² along c, 56.3 along a and 85.3 along b, with a harmonic mean of 54.6.", "The remaining notes are on the crystal's structure and ground state.", "The crystal comes out as a metal with its U, which suits insulators: a U favours moments, and an order of charges or orbitals that would open a gap can be missed."]}, "run_times": {"this_property": ["r²SCAN+U single point with band energies, 5 runs (24 atoms, 360 k-points, spin-polarised): from 40 s (bands at 164 k-points) to 94 s (bands at 72 k-points) on 16 vCPUs, summing to 5.4 min.", "BoltzTraP2, band interpolation and Boltzmann transport, 3 runs (24 atoms, 12 bands): from 4 s (72 irreducible k-points) to 6 s (396 irreducible k-points) on 4 vCPUs (Intel Xeon), summing to 15 s.", "Together these used 87 vCPU-minutes."]}}